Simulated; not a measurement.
{"formula": "Zr3Ni4Ge2Si2", "space_group": "Immm", "property": "Bader charges", "method": {"name": "r²SCAN, with Bader's analysis of the density", "program": "our DFT code", "known_error": "In our tests on over 100 crystals, our DFT code's and VASP's mean charges of an element differed by 0.01 e in the median, and by about 0.3 e at most, in perchlorates, where our DFT code's match a calculation with all the electrons."}, "notes": ["Sites are numbered by element in the order of the structure's list, and are given only where an element's atoms differ by 0.05 e or more.", "A Bader charge is not an oxidation state: in a salt it's usually smaller, and in an alloy it also counts how the atoms share the space.", "Our own script averages the atoms' charges, and gives any maximum of the density on a bond between two like atoms of a non-metal or metalloid to those atoms.", "Electrons between the atoms, as in an electride, count as an atom's unless the density has a maximum there."], "values": {"mean_charges_e": {"Zr": 1.59, "Ni": -0.53, "Ge": -1.09, "Si": -0.23}, "charges_of_unlike_sites_e": {"Zr1": 1.5, "Zr2": 1.63}, "mean_basin_volumes_Å3": {"Zr": 13.5, "Ni": 13.0, "Ge": 19.4, "Si": 14.1}}, "structure": {"cell": {"a": 3.874, "b": 6.43, "c": 12.827}, "sites": [["Zr", "2a", 0, 0, 0], ["Zr", "4j", 0.5, 0, 0.3712], ["Ni", "8l", 0, 0.3017, 0.3187], ["Ge", "4h", 0, 0.2, 0.5], ["Si", "4i", 0, 0, 0.2134]], "relaxed_in": "r²SCAN", "starting_structure": "a calculated one from the Open Quantum Materials Database"}, "ground_state": {"method": "r²SCAN", "program": "our DFT code", "energy_above_hull_meV_per_atom": 0, "magnetic_order": "none"}, "run_times": {"this_property": ["Our DFT code, r²SCAN single point with Bader charges (11 atoms, 648 k-points): 16 s on 16 vCPUs (AMD EPYC)."]}}